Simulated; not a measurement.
{"formula": "PdSe6Br2", "space_group": "P-1", "property": "lattice thermal conductivity", "of": {"temperature_K": 600}, "method": {"name": "the phonons' Boltzmann equation with three-phonon, four-phonon and isotope scattering, and wave-like tunnelling between branches, on forces from r²SCAN+rVV10", "program": "The DFT code, phono3py 4.13 and FourPhonon 1.3, with our own scripts for the force constants", "known_error": "In our test of r²SCAN+rVV10 near 300 K on 14 crystals of layers or chains, and none of molecules, it was typically a factor of 1.4 from the measured value, and mostly too high."}, "notes": ["The crystal is taken as perfectly ordered, and any mixing of its elements on one kind of site, as in a solid solution, would usually lower the conductivity, and greatly if their masses differ widely.", "The conductivity is a mean over directions, for the perfect lattice as it is at 0 K, whether or not that survives to this temperature.", "The force constants were fitted to the forces in 158 randomly displaced supercells, with Born charges found by perturbation theory with r²SCAN.", "The strongest bonds set the cubic forces' share, which says little of a loosely held atom.", "The carriers' medians are weighted by the heat that each mode carries, and that of the free path needn't be the product of the other two. These medians follow whichever modes still carry the heat, so more scattering can raise them.", "The carriers' speed along a direction is only its part that way, and the figures that name no direction are of the mean.", "Branches are counted from the lowest at each wavevector.", "The phonons' mesh has 1,215 wavevectors, and a listed mode's share of the heat is that of all its equivalent wavevectors together. The modes nearest Γ also stand for the longer waves that the mesh misses, so their shares, and those of the lowest frequencies, depend on the mesh. The four-phonon rates are sampled at random, so the lifetime and share of a mode that is scattered mostly that way can be far off.", "Tunnelling between branches is in the conductivity, and is left out of the shares of the heat and of the medians.", "An element's sites are numbered in the order in which the structure lists them.", "Wavevectors q are in the reciprocal axes of the conventional cell."], "caution": "Some of these results are doubtful; see the notes after them.", "structure": {"cell": {"a": 4.367, "b": 7.592, "c": 8.025, "alpha": 66.25, "beta": 87.29, "gamma": 80.66}, "sites": [["Pd", "1a", 0, 0, 0], ["Se", "2i", 0.065, 0.5177, 0.7607], ["Se", "2i", 0.156, 0.73, 0.2859], ["Se", "2i", 0.1749, 0.2142, 0.4879], ["Br", "2i", 0.4026, 0.831, 0.8674]], "relaxed_in": "r²SCAN+rVV10", "starting_structure": "a calculated one from the Materials Project"}, "values": {"conductivity_W_per_m_K": 0.68, "conductivity_by_axis_W_per_m_K": {"a": 0.37, "b": 0.65, "c": 0.72}, "principal_conductivities_W_per_m_K": [0.32, 0.49, 1.2], "isotopically_pure_conductivity_W_per_m_K": 0.68, "conductivity_in_100_nm_grains_W_per_m_K": 0.61, "conductivity_by_axis_within_one_100_nm_grain_W_per_m_K": {"a": 0.34, "b": 0.58, "c": 0.64}, "frequency_below_which_heat_is_carried_in_100_nm_grains_cm-1": {"50%": 33, "90%": 100}, "percent_of_heat_by_the_lowest_three_branches_in_100_nm_grains": 70, "lattice_thermal_diffusivity_mm2_per_s": 0.45, "isochoric_heat_capacity_MJ_per_m3_K": 1.53, "heat_carriers": {"median_free_path_nm": 6.1, "median_speed_km_per_s": 1.6, "median_lifetime_ps": 3.5, "percent_of_heat_capacity_that_carries_half_the_heat": 1.6}, "heat_carriers_along_the_best_direction": {"median_speed_km_per_s": 1.6, "median_lifetime_ps": 3.2, "percent_of_heat_capacity_that_carries_half_the_heat": 1.2}, "heat_carriers_along_the_worst_direction": {"median_speed_km_per_s": 0.84, "median_lifetime_ps": 3.2, "percent_of_heat_capacity_that_carries_half_the_heat": 1.0}, "frequency_below_which_heat_is_carried_cm-1": {"50%": 29, "90%": 93}, "percent_of_heat_by_frequency_cm-1": {"0 to 20": 27, "20 to 40": 41, "40 to 60": 16, "60 to 80": 5, "80 to 100": 2, "100 to 120": 6, "over 120": 3}, "percent_of_heat_by_branch": {"1": 22, "2": 25, "3": 27, "4": 6, "5": 4, "6": 1, "7 to 27": 15}, "modes_that_carry_the_most_heat": [{"branch": 3, "at": "q = (0, 1/9, 0)", "equivalent_wavevectors": 2, "frequency_cm-1": 19, "speed_km_per_s": 3.9, "lifetime_ps": 20, "percent_of_heat": 2.9}, {"branch": 3, "at": "q = (0, 0, 1/9)", "equivalent_wavevectors": 2, "frequency_cm-1": 19, "speed_km_per_s": 4.0, "lifetime_ps": 18, "percent_of_heat": 2.6}, {"branch": 3, "at": "q = (1/15, 1/9, 0)", "equivalent_wavevectors": 2, "frequency_cm-1": 20, "speed_km_per_s": 3.6, "lifetime_ps": 16, "percent_of_heat": 1.9}, {"branch": 3, "at": "q = (1/15, 0, 1/9)", "equivalent_wavevectors": 2, "frequency_cm-1": 19, "speed_km_per_s": 3.9, "lifetime_ps": 13, "percent_of_heat": 1.6}, {"branch": 3, "at": "q = (1/15, 0, 0)", "equivalent_wavevectors": 2, "frequency_cm-1": 12, "speed_km_per_s": 2.6, "lifetime_ps": 18, "percent_of_heat": 1.2}, {"branch": 3, "at": "q = (1/15, 0, −1/9)", "equivalent_wavevectors": 2, "frequency_cm-1": 22, "speed_km_per_s": 3.3, "lifetime_ps": 11, "percent_of_heat": 1.0}, {"branch": 2, "at": "q = (0, 0, 1/9)", "equivalent_wavevectors": 2, "frequency_cm-1": 9, "speed_km_per_s": 2.2, "lifetime_ps": 23, "percent_of_heat": 1.0}, {"branch": 3, "at": "q = (0, 1/9, 1/9)", "equivalent_wavevectors": 2, "frequency_cm-1": 16, "speed_km_per_s": 2.8, "lifetime_ps": 13, "percent_of_heat": 1.0}], "heat_capacity_weighted_anharmonic_linewidth_percent_of_frequency": 5.1, "that_linewidth_without_four_phonon_scattering_percent": 2.7, "cubic_forces_at_classical_thermal_displacements_percent_of_harmonic": 26, "four_phonon_percent_of_heat_carrying_phonons_scattering": 18, "tunnelling_percent_of_conductivity": 19}, "ground_state": {"method": "r²SCAN+rVV10", "program": "dft", "energy_above_hull_meV_per_atom": 4, "magnetic_order": "none"}, "notes_on_the_results": {"notes": ["The direction of the lowest principal value lies 23° from a.", "Across weak bonds the value is the least sure: in three layered crystals, other random supercells moved it by 11 to 24%, and the ratio of the best direction to the worst by up to 37%. The middle principal value, 0.49, may be too high, since 20% of it is tunnelling between modes, which this method overestimates across weakly bound chains or molecules.", "The conductivity would be 22% higher without four-phonon scattering, and unchanged in the relaxation-time approximation.", "Our own correction for the longest sound waves, which phono3py's mesh samples poorly, gives 8% of the conductivity.", "The grains' walls are taken to scatter every phonon. The conductivity in grains includes 0.13 W/(m K) of tunnelling, which was calculated again with the walls' scattering added to the modes' widths. The values by axis within one grain include tunnelling.", "Tunnelling isn't calculated again for the mean values without four-phonon scattering and with one isotope of each element, but is held at 0.13 W/(m K).", "By the fitted force constants, the lowest optical mode at Γ is 51 cm⁻¹, with 57% of its kinetic energy on Se (26% on Se1 and 26% on Se2) and 43% on Br; and the lowest mode of the waves that double the cell, at q = (0, 0, 1/2), is 20 cm⁻¹, moving the atoms mostly along a, with 95% of its kinetic energy on Se (36% on Se1 and 31% on Se3). Under 40 cm⁻¹ the fit can be off by tens of cm⁻¹, and can hide a weak instability. A mode can be low because its atoms are heavy, so these shares needn't show which atom is held most loosely.", "At 600 K its phonons are strongly damped. Heat then also shifts their frequencies, which is left out, and can change the value by a third or more.", "A separate calculation of its harmonic spectrum, by frozen waves, found no imaginary mode at its own wavevectors.", "The remaining notes are on the crystal's structure and ground state.", "In our tests on compounds of Rh, Ir, Pd, Pt or Au with oxygen or a halogen, so narrow a gap in r²SCAN+rVV10 was typically 45 to 65% narrower than HSE06's, which may itself be too wide."]}, "run_times": {"this_property": ["Drawing of randomly displaced supercells: 1 s on 4 vCPUs (AMD EPYC).", "r²SCAN+rVV10 single point, 128 runs: from 6 s (27 atoms, 12 k-points) to 32 s (45 atoms, 8 k-points) on 16 vCPUs, summing to 29 min.", "r²SCAN+rVV10 single point, 34 runs: from 17 s (27 atoms, 2×2×2 k-mesh) to 40 s (27 atoms, 8 k-points) on 4 vCPUs, summing to 15 min.", "r²SCAN DFPT permittivity and Born charges with their ground state (9 atoms, 96 k-points, further k-points of its own for the field's response): 61 s on 16 vCPUs (AMD EPYC).", "phono3py and FourPhonon, phonon Boltzmann transport with three-phonon scattering and randomly sampled four-phonon processes, after a fit of force constants to given forces (9 atoms, 1,215 three-phonon q-points): 7.2 min on 16 vCPUs (AMD EPYC).", "Together these used 11 vCPU-hours."]}}